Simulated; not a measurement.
{"formula": "NaTl3Cu4Te2O12", "space_group": "C2/m", "property": "relaxed structure and formation energy", "method": {"name": "r²SCAN+U (U = 3 eV on Cu)", "program": "our DFT code", "known_error": "On oxides, oxysalts and halides of mono- and divalent Cu in our tests, each left out of the fit of its elements' energies, it missed measured formation enthalpies by 0.02 eV per atom on average. Its competing phases and elements may have used one too. Put on one zero, their energies agreed within 0.13 meV per atom in nine of ten, but about one magnetic run in fifty ended in another state."}, "notes": ["A learned potential took the relaxation's first steps, and DFT finished it. No distortion of lower symmetry was looked for, except any that an order of spins or orbitals brings, so the crystal may be unstable against one.", "The values with spin–orbit coupling rest on a further run, with no atom moved and the spins started along c. All the others leave it out. In our tests on six compounds, our DFT code and VASP differed by 0.01 eV per atom on average in the coupling's effect on the formation energy.", "The hull is built from a list of measured and predicted phases of these elements, in the same method. Most of those were relaxed by a learned potential and then loosely by DFT, which in a few left the potential's cell as it was.", "The energies of the metals with a U, and of O₂, F₂ and Cl₂, each have a shift that is fitted to measured formation enthalpies.", "A label such as Tl1 counts that element's sites, in the structure's order.", "Our list of phases has no other structure of this formula, so none was compared.", "Its gap is called direct or indirect in the zone of the magnetic cell, which is twice as large as the crystal's primitive cell and folds its bands.", "In our tests on ten oxides and oxychlorides of divalent Cu, the gap in r²SCAN with a U missed measured ones by 0.4 eV on average, and was from 1.0 too narrow to 0.4 too wide.", "r²SCAN+U can choose the wrong magnetic order, or give one to a crystal that really has none.", "Where Cu is beyond divalent, the gap and the moments can be false: r²SCAN with a U gave both to LaCuO₃, whose films are paramagnetic metals (Wang et al., arXiv:2504.07369, 2025)."], "caution": "Some of these results are doubtful; see the notes after them.", "structure": {"cell": {"a": 12.986, "b": 9.369, "c": 5.233, "beta": 104.46}, "sites": [["Na", "2a", 0, 0, 0], ["Tl", "2b", 0, 0.5, 0], ["Tl", "4h", 0, 0.2509, 0.5], ["Cu", "8j", 0.2366, 0.1641, 0.2582], ["Te", "4i", 0.2135, 0, 0.7631], ["O", "4i", 0.1136, 0, 0.4332], ["O", "4i", 0.3051, 0, 0.1297], ["O", "8j", 0.1415, 0.1507, 0.9035], ["O", "8j", 0.1972, 0.3568, 0.353]], "relaxed_in": "r²SCAN+U (U = 3 eV on Cu)", "before_relaxation": {"source": "a calculated one from the Materials Project", "space_group": "C2/m", "cell": {"a": 13.155, "b": 9.488, "c": 5.315, "beta": 104.68}, "sites": [["Na", "2a", 0, 0, 0], ["Tl", "2b", 0, 0.5, 0], ["Tl", "4h", 0, 0.2511, 0.5], ["Cu", "8j", 0.2369, 0.1637, 0.2561], ["Te", "4i", 0.2138, 0, 0.7605], ["O", "4i", 0.1137, 0, 0.4306], ["O", "4i", 0.3051, 0, 0.1314], ["O", "8j", 0.1421, 0.1507, 0.902], ["O", "8j", 0.1958, 0.3558, 0.354]]}}, "values": {"formation_energy_eV_per_atom": -1.085, "energy_above_hull_meV_per_atom": 0, "band_gap_eV": 1.83, "gap_is_direct": false, "least_direct_gap_eV": 1.9, "density_g_per_cm3": 7.21, "volume_Å3_per_atom": 14.01, "magnetic_order": "antiferromagnetic", "kind_of_order_is_decided_in_this_method": true, "net_moment_μB_per_formula_unit": 0.0, "formation_energy_with_spin_orbit_eV_per_atom": -1.057, "band_gap_with_spin_orbit_eV": 1.8, "dimensions_of_bonding": 3, "is_polar": false, "nearest_neighbours_Å": {"Te–O": 1.88, "Cu–O": 1.96, "Na–O": 2.38, "Tl–O": 2.6}, "neighbours": {"Na": "6 O (2 at 2.38 and 4 at 2.47 Å) [NaO₆ octahedron, angles 70 to 110°]", "Tl1": "6 O (2 at 2.78 and 4 at 3.07 Å) and 4 Tl at 3.51 Å", "Tl2": "6 O (2 at 2.60, 2 at 2.84 and 2 at 3.02 Å), 2 Cu at 3.43 Å, 2 Tl at 3.51 Å and 2 Na at 3.52 Å", "Cu": "6 O (4 at 1.96 to 2.01 and 2 at 2.55 to 2.63 Å)", "Te": "6 O at 1.88 to 1.99 Å [TeO₆ octahedron, angles 82 to 94°]", "O1": "1 Te at 1.88 Å, 1 Na at 2.38 Å, 2 Cu at 2.55 Å and 2 Tl at 2.84 Å", "O2": "2 Cu at 1.98 Å, 1 Te at 1.99 Å and 1 Tl at 2.78 Å", "O3": "1 Te at 1.94 Å, 2 Cu at 1.96 and 2.63 Å, 1 Na at 2.47 Å and 1 Tl at 2.60 Å", "O4": "1 Te at 1.97 Å, 2 Cu at 1.97 and 2.01 Å and 2 Tl at 3.02 and 3.07 Å"}, "shortest_distances_of_other_pairs_Å": {"Cu–Cu": 2.94, "Na–Cu": 3.4}, "lowest_mixture_of_other_formulas": [{"formula": "Tl2TeO4", "space_group": "C2/c", "share_of_atoms": 0.477, "formation_energy_eV_per_atom": -1.092, "structure_is_from": "our own calculations"}, {"formula": "CuO", "space_group": "C2/c", "share_of_atoms": 0.273, "formation_energy_eV_per_atom": -0.813, "structure_is_from": "the Materials Project"}, {"formula": "Na2Cu2TeO6", "space_group": "C2/m", "share_of_atoms": 0.25, "formation_energy_eV_per_atom": -1.367, "structure_is_from": "the Materials Project"}], "energy_above_that_mixture_meV_per_atom": -1}, "notes_on_the_results": {"notes": ["The formation energy is relative to bcc Na, hcp Tl, Cu's fitted energy, trigonal Te and O₂'s fitted energy.", "The relaxed crystal is itself among the listed phases, one from the Materials Project, and the Materials Project or the COD lists a sample in its space group.", "Occupations of the d shells' natural orbitals, out of 1 for each spin, with U = 3 eV on Cu: Cu, majority 1.00 × 3, 0.99 × 2 and minority 1.00 × 3, 0.99, 0.35.", "The electrons with a U may settle in several states, and this is the lowest that a search found in this cell."]}, "run_times": {"relaxation_and_ground_state": ["The learned potential PET-MAD, first guess at the structure, which DFT may not use (22 atoms): 15 s on 4 vCPUs (AMD EPYC).", "Our DFT code, r²SCAN+U single point, 7 runs (22 atoms, 36 k-points): from 14 s (light settings) to 35 s (spin-polarised, light settings) on 4 vCPUs (AMD EPYC), summing to 3.0 min.", "Our DFT code, r²SCAN+U single point, 17 runs (spin-polarised, light settings): from 10 s (22 atoms, 36 k-points) to 20 s (44 atoms, 20 k-points) on 16 vCPUs (AMD EPYC), summing to 4.5 min.", "Our DFT code, r²SCAN+U search for the lowest filling of the orbitals, 2 runs (spin-polarised, light settings): 22 s (22 atoms, 9 k-points) and 36 s (44 atoms, 4 k-points) on 4 vCPUs (AMD EPYC).", "Our DFT code, r²SCAN+U relaxation, 4 runs (spin-polarised): from 27 s (22 atoms, 135 k-points, 2 steps) to 89 s (44 atoms, 72 k-points, 4 steps) on 16 vCPUs (AMD EPYC), summing to 2.9 min.", "Our DFT code, r²SCAN+U single point with band energies, 3 runs (44 atoms, spin-polarised): from 31 s (16 k-points, bands at 11 k-points) to 1.9 min (72 k-points, bands at 60 k-points) on 16 vCPUs (AMD EPYC), summing to 3.7 min.", "Our DFT code, r²SCAN+U+SOC single point with band energies (44 atoms, 16 k-points, bands at 11 k-points): 12 min on 16 vCPUs (AMD EPYC).", "Together these used 6.3 vCPU-hours."]}}